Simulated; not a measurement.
{"formula": "La2MgTiO6", "space_group": "P2_1/c", "property": "surface energy and band edges", "of": {"face": "(1 0 -1)", "termination": "O, with O at 0.08 Å and O at 0.81 Å beneath it as cut"}, "method": {"name": "r²SCAN on a slab, with HSE06 for the band edges that are marked so", "program": "dft", "known_error": "In our tests on ten faces, ionisation energies were on average 0.4 eV off in HSE06 and 0.8 in r²SCAN, and up to 1.1 and 1.7 too low (MgO), and seven faces' affinities 0.3 and 0.4 eV off on average, and up to 0.9 and 1.2; the surface energy is untested."}, "notes": ["The band edges are the crystal's own, and leave out the face's states in the gap.", "The cut breaks 13.7 La–O (2.40 to 2.66 Å), 4.6 Mg–O (2.07 Å) and 4.6 Ti–O (1.96 Å) bonds per nm², besides 4.6 La–O (3.19 Å) contacts, for the two new faces together.", "The slab is bare and stoichiometric. A learned potential (PET-OMat) chose its cut and starting positions, from which r²SCAN relaxed it, with its middle held. A reconstruction may have been missed.", "The remaining notes are on the crystal's structure and ground state.", "In a wide-gap oxide of Ti, V, Nb, Ta, Mo or W, the gap in r²SCAN is typically 0 to 15% below the measured edge of absorption, by our tests."], "structure": {"cell": {"a": 5.559, "b": 5.587, "c": 9.624, "beta": 125.19}, "sites": [["La", "4e", 0.2562, 0.032, 0.7495], ["Mg", "2a", 0, 0, 0], ["Ti", "2d", 0.5, 0, 0.5], ["O", "4e", 0.1795, 0.0172, 0.257], ["O", "4e", 0.2635, 0.7087, 0.0404], ["O", "4e", 0.3341, 0.2212, 0.0421]], "relaxed_in": "r²SCAN", "starting_structure": "a measured one from the Crystallography Open Database", "slab": {"atoms": 60, "thickness_A": 16.7, "surface_cell": {"a": 5.59, "b": 7.87, "gamma": 90.0}}}, "values": {"surface_energy_J_per_m2": 1.32, "ionisation_energy_eV": 6.31, "electron_affinity_eV": 2.63, "ionisation_energy_hse06_eV": 7.01, "electron_affinity_hse06_eV": 2.07, "gap_at_face_eV": 3.38, "filled_surface_states_above_valence_top_eV": 0.31, "tensile_surface_stress_averaged_over_directions_N_per_m": 2.0, "outer_atoms_move_out_from_slab_middle_A": {"O": -0.3}}, "ground_state": {"method": "r²SCAN", "program": "dft", "energy_above_hull_meV_per_atom": 0, "magnetic_order": "none"}, "run_times": {"this_property": ["The learned potential PET-OMat, first guess at the structure, which DFT may not use (20 atoms): 9 s on 4 vCPUs (AMD EPYC).", "The learned potential PET-OMat, screening and relaxations of candidate slabs, 3 runs (at most 128 atoms): from 63 s (1 face) to 9.0 min (14 faces) on 16 vCPUs, summing to 12 min.", "r²SCAN relaxation in a fixed cell, 5 runs (cell with vacuum): from 22 s (40 atoms, 9 k-points, 6 steps) to 55 s (80 atoms, 6 k-points, 8 steps) on 16 vCPUs (AMD EPYC), summing to 3.5 min.", "r²SCAN single point, 5 runs (cell with vacuum): from 16 s (40 atoms, 12 k-points) to 40 s (60 atoms, 12 k-points) on 16 vCPUs (AMD EPYC), summing to 2.4 min.", "r²SCAN single point, 5 runs: from 18 s (20 atoms, 60 k-points) to 32 s (40 atoms, 6 k-points, cell with vacuum) on 4 vCPUs (AMD EPYC), summing to 2.0 min.", "r²SCAN single point with band energies, 2 runs (60 atoms, 12 k-points, cell with vacuum): 73 s (bands at 29 k-points) and 93 s (bands at 22 k-points) on 16 vCPUs (AMD EPYC).", "r²SCAN single point with band energies, 2 runs (20 atoms, bands at 1 k-point): 8 s (24 k-points) and 9 s (36 k-points) on 4 vCPUs (AMD EPYC).", "HSE06 single point with band energies (20 atoms, 24 k-points, bands at 3 k-points): 26 s on 16 vCPUs (AMD EPYC).", "HSE06 single point, 2 runs (40 atoms, 6 k-points, cell with vacuum): 10 to 11 min each on 16 vCPUs (AMD EPYC).", "Together these used 11 vCPU-hours.", "These runs were for 3 cuts of its faces together."]}}